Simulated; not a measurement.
{"material": "amorphous In₈₃Zn₁₇ oxide", "family": "amorphous oxide semiconductors", "design": {"base": "In", "second": "Zn", "second_percent": 17, "third": null, "third_percent": 0, "fourth": null, "fourth_percent": 0}, "nominal_atomic_percent": {"In": 34.37, "O": 58.59, "Zn": 7.04}, "method": "The learned potential PET-MAD-S 1.6 cooled 6 melts of about 99 atoms (starting temperature 2900 to 3700 K) at 67 to 250 K/ps, with its pressure corrected to DFT's, to 45% of their starting temperature, and then to 300 K in a few ps. r²SCAN+rVV10 then relaxed each glass's atoms and volume at 0 K. Springs kept the hot anions from pairing. So fast a quench leaves more disorder than a real glass has, and the composition may really crystallise or unmix. VASP then calculated the cells in r²SCAN+rVV10 at one k-point, without spin. A cell counts as relaxed if no force is over 0.15 eV/Å. A learned potential proposes how the ions follow a strain or a field, and directions in which it slides are pinned. That can leave one cell's modulus a fifth too high. The moduli are Voigt's averages, an upper bound. Neighbours are counted within 1.32 times the cation's usual distance to its three nearest anions, and their means are over the cations. The mean bond length averages each kind of bond's median. The formation energy is from the elements' crystals and molecules, whose runs had their own cutoff and k-meshes, with no correction. The electrons' responses are plain r²SCAN's. ε∞ is from our DFT code, by perturbation theory on a 3×3×3 mesh, with the cells as VASP had relaxed them. The ions' part of κ is VASP's, with Born charges from a finite field at one k-point. The spectrum is VASP's, of independent electrons on a 3×3×3 mesh, with the empty bands raised by HSE06's shift. Tauc's line is fitted where α is 30,000 to 200,000 per cm, and no gap is given where it ends well below the cells' lowest transitions. The index is at 633 nm, from our DFT code's ε∞, with that spectrum's dispersion.", "check_against_measurements": {"summary": "Against measurements on dense films and bulk glasses of oxides and oxynitrides, this method's mean error, and its root-mean-square error in a change, were: density 1% low and 5% (45 cases); Young's modulus 18% low and 21% (29 cases); index 1% high and 3% (34 cases); dielectric constant κ 3% low and 37% (76 cases); Tauc gap 13% low and 23% (31 cases, and 1 with no value). Over amorphous materials of all sorts, they were 1% high and 2% for 50 bond lengths, and 1% high and 13% for 53 coordination numbers. No formation energy or thermal conductivity was compared. Those cases had ε∞ from VASP's finite field at one k-point, so the index and κ with our DFT code's ε∞ haven't been compared with measurements.", "properties": {"density": {"bar": "met", "least_change_taken_as_resolved": "12%"}, "Young's modulus": {"bar": "missed, with an error in a change of 21% (23% among films), against a bar of 11% and 64% for predicting no change", "least_change_taken_as_resolved": "26%"}, "refractive index": {"bar": "missed, with an error in a change of 4.1% among films, against a bar of 3.5% and 19% for predicting no change", "least_change_taken_as_resolved": "7%"}, "dielectric constant κ": {"bar": "missed, with an error in a change of 37% (45% among films), against a bar of 15% and 90% for predicting no change", "least_change_taken_as_resolved": "57%"}, "mean bond length": {"bar": "missed, with an error in a change of 2.7% among films, against a bar of 2% and 22% for predicting no change", "least_change_taken_as_resolved": "4%"}, "mean coordination number": {"bar": "missed, with an error in a change of 13% (15% among films), against a bar of 10% and 69% for predicting no change", "least_change_taken_as_resolved": "17%"}}}, "density_g_per_cm3": {"mean": 6.691, "standard_error": 0.035, "cells": 6}, "youngs_modulus_gpa": {"mean": 108.835, "standard_error": 4.535, "cells": 6}, "refractive_index": {"mean": 2.235, "standard_error": 0.011, "cells": 4}, "static_dielectric_constant": {"mean": 15.513, "standard_error": 0.052, "cells": 4}, "mean_coordination": {"mean": 5.366, "standard_error": 0.027, "cells": 6}, "mean_bond_length_angstrom": {"mean": 2.135, "standard_error": 0.003, "cells": 6}, "formation_energy_ev_per_atom": {"mean": -1.736, "standard_error": 0.009, "cells": 6}, "reuss_lower_bound_on_youngs_modulus_gpa": 102.17, "neighbours": {"In": {"O": {"number": 5.578, "median_distance_angstrom": 2.158}}, "O": {"In": {"number": 3.27, "median_distance_angstrom": 2.158}, "Zn": {"number": 0.523, "median_distance_angstrom": 1.994}}, "Zn": {"O": {"number": 4.333, "median_distance_angstrom": 1.994}}}, "notes_on_the_results": {"remarks": ["3 of the 6 melts showed Bragg peaks at first, and ended amorphous only when cooled again, faster.", "HSE06's highest filled and lowest empty levels at Γ, which may be a defect's, lie 1.88, 2.01, 1.93, 1.87 eV apart in the cells. It puts the six levels on each side of the gap 1.10 eV further apart, on average, than r²SCAN does.", "No Tauc gap is given, since the fitted line ends below the cells' lowest transitions.", "The cells' own indices are 2.235, 2.237, 2.261, 2.208, and those cells' mean density is 6.690 g/cm³.", "These cells' mean spectrum absorbs at the index's wavelength (α is about 4,000 cm⁻¹), so that figure is the real part."]}, "run_times": ["r²SCAN response to a field in our DFT code, 4 runs (99 atoms): 30 to 37 s each on one H100."]}